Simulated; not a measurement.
{"formula": "SbAs3Te6", "space_group": "P2_1/m", "property": "surface energy and band edges", "of": {"face": "(1 0 -3)", "terminations": ["Te, with AsTe at 0.41 Å, Sb at 0.67 Å, half a plane of Te at 1.33 Å and 2 Te at 2.10 Å beneath it as cut", "half a plane of Te, with Te at 0.14 Å, Te at 0.40 Å and As at 1.60 Å beneath it as cut"]}, "method": {"name": "r²SCAN+rVV10 on a slab, with HSE06 for the band edges that are marked so", "program": "dft", "known_error": "In our tests on ten faces, ionisation energies were on average 0.4 eV off in HSE06 and 0.8 in r²SCAN, and up to 1.1 and 1.7 too low (MgO), and seven faces' affinities 0.3 and 0.4 eV off on average, and up to 0.9 and 1.2; the surface energy is untested."}, "notes": ["Layers, chains or molecules can stay where the learned potential left them, with forces under the limit, so the outer atoms' moves are unsure.", "The cut isn't flat, but goes round some atoms.", "The cut breaks only long contacts, 1.4 Sb–Te (3.41 Å) per nm², for the two new faces together.", "The slab's two sides differ, so its energy and stress are their means, and any pair of numbers is in the order of the terminations.", "The slab is bare and stoichiometric. A learned potential (PET-OMat) chose its cut and starting positions, from which r²SCAN+rVV10 relaxed it, with its middle held. A reconstruction may have been missed.", "The values leave out spin–orbit coupling.", "The remaining notes are on the crystal's structure and ground state.", "Without spin–orbit coupling, a narrow gap in r²SCAN+rVV10 of a compound of Sb, Te, Hg or Tl can be too wide as well as too narrow."], "caution": "The crystal's structure or ground state is in some doubt; see the notes after the results.", "structure": {"cell": {"a": 12.136, "b": 4.08, "c": 13.205, "beta": 106.78}, "sites": [["Sb", "2e", 0.1647, 0.25, 0.4679], ["As", "2e", 0.363, 0.25, 0.9466], ["As", "2e", 0.583, 0.25, 0.6301], ["As", "2e", 0.9167, 0.25, 0.1557], ["Te", "2e", -0.0016, 0.25, 0.6368], ["Te", "2e", 0.1361, 0.25, 0.9863], ["Te", "2e", 0.2552, 0.25, 0.2878], ["Te", "2e", 0.5699, 0.25, 0.8961], ["Te", "2e", 0.612, 0.25, 0.4407], ["Te", "2e", 0.7276, 0.25, 0.214]], "relaxed_in": "r²SCAN+rVV10", "starting_structure": "a calculated one from the Alexandria database", "slab": {"atoms": 100, "thickness_A": 21.9, "surface_cell": {"a": 4.08, "b": 34.96, "gamma": 90.0}}}, "values": {"mean_surface_energy_J_per_m2": 0.21, "ionisation_energy_eV": [4.78, 4.73], "electron_affinity_eV": [4.34, 4.3], "ionisation_energy_hse06_eV": [4.89, 4.83], "electron_affinity_hse06_eV": [4.22, 4.17], "mean_tensile_surface_stress_averaged_over_directions_N_per_m": 0.1, "outer_atoms_move_out_from_slab_middle_A": [{"Te": 0.1}, {"Te": -0.02}]}, "ground_state": {"method": "r²SCAN+rVV10", "program": "dft", "energy_above_hull_meV_per_atom": 31, "magnetic_order": "none"}, "notes_on_the_results": {"notes": ["The remaining notes are on the crystal's structure and ground state.", "The ground state's band edges weren't searched for again with spin–orbit coupling, so its gap with that may be too wide."]}, "run_times": {"this_property": ["The learned potential PET-OMat, first guess at the structure, which DFT may not use (20 atoms): 11 s on 4 vCPUs (Intel Xeon).", "The learned potential PET-OMat, screening and relaxations of candidate slabs, 3 runs (at most 128 atoms): from 92 s (1 face) to 5.8 min (13 faces) on 16 vCPUs, summing to 11 min.", "r²SCAN+rVV10 relaxation in a fixed cell (40 atoms, 6 k-points, cell with vacuum, 10 steps): 6.3 min on 4 vCPUs (Intel Xeon Platinum 8488C).", "r²SCAN+rVV10 single point, 4 runs: from 21 s (20 atoms, 63 k-points) to 70 s (40 atoms, 14 k-points, cell with vacuum) on 4 vCPUs, summing to 3.5 min.", "r²SCAN+rVV10 relaxation in a fixed cell, 5 runs (cell with vacuum): from 37 s (20 atoms, 12 k-points, 7 steps) to 4.2 min (100 atoms, 6 k-points, 6 steps) on 16 vCPUs (AMD EPYC), summing to 11 min.", "r²SCAN+rVV10 single point, 9 runs (cell with vacuum): from 16 s (20 atoms, 21 k-points) to 2.5 min (100 atoms, 7 k-points) on 16 vCPUs (AMD EPYC), summing to 9.7 min.", "r²SCAN+rVV10 single point (20 atoms, 8 k-points, cell with vacuum): 26 s on 4 vCPUs (AMD EPYC).", "r²SCAN+rVV10 single point with band energies, 4 runs: from 11 s (20 atoms, 36 k-points, bands at 1 k-point) to 7.7 min (100 atoms, 7 k-points, bands at 15 k-points, cell with vacuum) on 16 vCPUs (AMD EPYC), summing to 12 min.", "HSE06 single point with band energies (20 atoms, 30 k-points, bands at 8 k-points): 70 s on 32 vCPUs (AMD EPYC).", "HSE06 single point, 3 runs (cell with vacuum): from 76 s (20 atoms, 8 k-points) to 7.7 min (60 atoms, 4 k-points) on 16 vCPUs (AMD EPYC), summing to 12 min.", "Together these used 16 vCPU-hours.", "These runs were for 3 cuts of its faces together."]}}